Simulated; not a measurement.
{"formula": "Rb6Ba4Cu12Se13", "space_group": "Im-3", "property": "band gap under pressure", "method": {"name": "r²SCAN+rVV10, from cells of slightly less and more volume with the shape and atoms relaxed, at 0 K", "program": "dft", "known_error": "In our tests of r²SCAN on nine mostly stiff crystals without moments, the gap's dE/d ln V was on average 1.0 eV from the measured one and its dE/dP 7 meV per GPa, though a soft crystal's error per GPa can be many times that."}, "notes": ["The remaining notes are on the crystal's structure and ground state.", "r²SCAN+rVV10 puts Cu's and Ag's filled d levels too high, so such a compound's gap is typically 0.6 to 1.1 eV too narrow, and can close."], "structure": {"cell": {"a": 12.062}, "sites": [["Rb", "12e", 0.1485, 0, 0.5], ["Ba", "8c", 0.25, 0.25, 0.25], ["Cu", "24g", 0, 0.1956, 0.1018], ["Se", "2a", 0, 0, 0], ["Se", "24g", 0, 0.1593, 0.2956]], "relaxed_in": "r²SCAN+rVV10", "starting_structure": "a measured one from the Crystallography Open Database"}, "values": {"gap_slope_with_pressure_meV_per_GPa": 83.1, "gap_slope_with_log_volume_eV": -3.16, "least_direct_gap_slope_with_log_volume_eV": -3.16, "hydrostatic_bulk_modulus_GPa": 38.0}, "ground_state": {"method": "r²SCAN+rVV10", "program": "dft", "energy_above_hull_meV_per_atom": 26, "band_gap_eV": 1.02, "magnetic_order": "none"}, "notes_on_the_results": {"notes": ["With 2% less and more volume (steps of 0.02 in ln V), and the shape and atoms relaxed, the pressure changes by +0.80 and −0.72 GPa, which is a bulk modulus of 38.0 GPa.", "The r²SCAN+rVV10 gap changes by +63 meV when squeezed and by −64 meV when stretched, so dE/d ln V is −3.16 eV and dE/dP is 83.1 meV per GPa.", "The gap stays direct, so the least direct gap has nearly the same slope."]}, "run_times": {"this_property": ["r²SCAN+rVV10 relaxation in a fixed cell, 3 runs (35 atoms, 4×4×4 k-mesh): from 24 s to 41 s (both of those: 4 steps) on 16 vCPUs, summing to 91 s.", "r²SCAN+rVV10 single point with band energies, 3 runs (35 atoms, 3×3×3 k-mesh, bands at 18 k-points): 19 to 25 s each on 16 vCPUs, summing to 68 s.", "Together these used 42 vCPU-minutes."]}}